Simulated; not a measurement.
{"formula": "LaRuGa2", "space_group": "P2_1/m", "property": "relaxed structure and formation energy", "method": {"name": "r²SCAN", "program": "dft", "known_error": "On alloys and other crystals with few anions or none in our tests, it missed measured formation enthalpies by 0.05 eV per atom and volumes by 1.5% on average. Its competing phases and elements may have used any of our builds. Put on one zero, their energies agreed within 0.13 meV per atom in nine of ten, but about one magnetic run in fifty ended in another state."}, "notes": ["A learned potential took the relaxation's first steps, and DFT finished it. No distortion of lower symmetry was looked for, except any that an order of spins or orbitals brings, so the crystal may be unstable against one.", "The hull is built from a list of measured and predicted phases of these elements, in the same method. Most of those were relaxed by a learned potential and then loosely by DFT, which in a few left the potential's cell as it was.", "In our tests the cohesive energies of 22 transition metals missed by 0.4 eV per atom on average, and a compound carries its elements' errors in proportion.", "The states at the Fermi level are averaged over about 0.1 eV.", "The formation energy is relative to double hcp La, hcp Ru and α-Ga."], "values": {"formation_energy_eV_per_atom": -0.616, "energy_above_hull_meV_per_atom": 27, "cohesive_energy_eV_per_atom": 4.59, "band_gap_eV": 0.0, "states_at_fermi_level_per_eV_per_atom": 0.4, "unenhanced_sommerfeld_coefficient_mJ_per_K2_per_mol_of_atoms": 0.93, "density_g_per_cm3": 8.09, "volume_Å3_per_atom": 19.48, "magnetic_order": "none", "dimensions_of_bonding": 3, "is_polar": false, "nearest_neighbours_Å": {"Ga–Ga": 2.63, "Ru–Ga": 2.63, "La–Ru": 2.76}, "neighbours": {"La": "2 Ru at 2.76 and 2.78 Å (148° apart), 10 Ga at 3.14 to 3.43 Å and 2 La at 3.71 Å [3 more Ru at 3.70 to 3.76 Å]", "Ru": "6 Ga (2 at 2.63, 2 at 2.65 and 2 at 2.69 Å) and 2 La at 2.76 and 2.78 Å", "Ga": "3 Ga (1 at 2.63, 1 at 2.69 and 1 at 3.14 Å), 3 Ru (1 at 2.63, 1 at 2.65 and 1 at 2.69 Å) and 5 La at 3.14 to 3.43 Å"}, "shortest_distances_of_other_pairs_Å": {"Ru–Ru": 3.89}, "lowest_mixture_of_other_formulas": [{"formula": "LaRu2Ga3", "space_group": "Cmcm", "share_of_atoms": 0.5, "formation_energy_eV_per_atom": -0.54, "structure_is_from": "Alexandria"}, {"formula": "LaGa2", "space_group": "P6/mmm", "share_of_atoms": 0.25, "formation_energy_eV_per_atom": -0.819, "structure_is_from": "the Materials Project"}, {"formula": "LaRuGa", "space_group": "P4/nmm", "share_of_atoms": 0.25, "formation_energy_eV_per_atom": -0.601, "structure_is_by_analogy": true}], "energy_above_that_mixture_meV_per_atom": 9}, "structure": {"cell": {"a": 4.449, "b": 6.867, "c": 5.319, "beta": 106.51}, "sites": [["La", "2e", 0.0368, 0.25, 0.1374], ["Ru", "2e", 0.8562, 0.25, 0.5932], ["Ga", "4f", 0.3963, 0.0587, 0.7021]], "relaxed_in": "r²SCAN", "before_relaxation": {"source": "a calculated one from the Open Quantum Materials Database", "space_group": "P2_1/m", "cell": {"a": 4.469, "b": 6.913, "c": 5.337, "beta": 107.07}, "sites": [["La", "2e", 0.0384, 0.25, 0.139], ["Ru", "2e", 0.8558, 0.25, 0.5959], ["Ga", "4f", 0.3954, 0.0573, 0.7059]]}}, "notes_on_the_results": {"notes": ["The crystal lies 27 meV per atom above another structure of this formula, one from OQMD in space group Pnma. That structure has a formation energy of −0.643 eV per atom and 19.9 Å³ per atom, and is listed with 16 atoms in its primitive cell. On its own mesh of k-points, that structure's gap is zero in r²SCAN.", "No lower state came from starting with parallel or opposed spins."]}, "run_times": {"relaxation_and_ground_state": ["The learned potential PET-MAD, first guess at the structure, which DFT may not use (8 atoms): 8 s on 4 vCPUs (AMD EPYC).", "r²SCAN single point, 8 runs (8 atoms): from 13 s (60 k-points, spin-polarised) to 38 s (210 k-points, spin-polarised, light settings) on 4 vCPUs (AMD EPYC), summing to 3.0 min.", "r²SCAN single point, 5 runs: from 10 s (8 atoms, 576 k-points) to 13 s (16 atoms, 120 k-points, spin-polarised, light settings) on 16 vCPUs (AMD EPYC), summing to 58 s.", "r²SCAN relaxation (8 atoms, 252 k-points, 7 steps): 16 s on 16 vCPUs (AMD EPYC).", "r²SCAN single point with band energies (8 atoms, 280 k-points, bands at 425 k-points): 15 s on 16 vCPUs (AMD EPYC).", "Together these used 36 vCPU-minutes."]}}